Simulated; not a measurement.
{"formula": "AgAlS2", "space_group": "I-42d", "property": "an insulator's optical gap, which is its quasiparticle gap less the exciton's binding", "method": {"name": "G₀W₀ with the Wannier–Mott model, starting from the crystal as relaxed in r²SCAN", "program": "dft", "as_run": ["Optical gap by G₀W₀, with the Wannier–Mott model in place of the Bethe–Salpeter equation, in the DFT code, from r²SCAN's states on its structure from r²SCAN. Spin–orbit coupling, phonons and the ions' screening are left out."], "by_quantity": ["optical gap: G₀W₀ and the Wannier–Mott model, for the lowest exciton, which may be dark or indirect; with the binding by the Wannier–Mott model"], "in_general": "The lowest singlet exciton's binding energy is taken off G₀W₀'s gap from r²SCAN. Spin–orbit coupling, phonons and the ions' screening are left out. The result missed 45 measured optical gaps above 3 eV by 0.4 eV on average, against HSE06's 0.8. It averaged 0.3 eV too low above 5 eV. Those tests extrapolated the basis, where this calculation takes the DFT code's correction for it, and their errors needn't hold where compact d or f levels form a band edge. The DFT code calculates the quasiparticle levels and solves the equation. Our own scripts extrapolate both in k-points, apply the DFT code's correction for the incomplete basis, subtract the binding from the gap, and use the Wannier–Mott formula for an exciton that is too wide.", "caveats": ["No parameter was fitted to measurement, but r²SCAN is G₀W₀'s usual start here because it came nearest to measured gaps in tests, which may have included this crystal."]}, "notes": ["Optical gap by G₀W₀, with the Wannier–Mott model in place of the Bethe–Salpeter equation, in the DFT code, from r²SCAN's states on its structure from r²SCAN. Spin–orbit coupling, phonons and the ions' screening are left out."], "caution": "Some of these results are doubtful; see the notes after them.", "values": {"optical_gap_by_G₀W₀_and_the_Wannier–Mott_model_in_eV": "3.56 (with the binding by the Wannier–Mott model)", "energy_of_the_lowest_direct_exciton_by_G₀W₀_and_the_Wannier–Mott_model_in_eV": 3.56, "excess_of_the_least_direct_gap_over_the_band_gap_by_G₀W₀_before_the_exciton_in_eV": 0, "binding_energy_of_the_exciton_that_the_optical_gap_counts_in_eV": "0.09 (by the Wannier–Mott model)", "band_gap_by_G₀W₀_before_the_exciton_in_eV": 3.65, "is_found_to_have_a_dark_or_weak_lowest_exciton_with_no_bright_line_within_0.4_eV_(counted_as_no_if_its_brightness_isn't_calculated)": false}, "structure": {"cell": {"a": 5.732, "c": 10.34}, "sites": [["Ag", "4a", 0, 0, 0], ["Al", "4b", 0, 0, 0.5], ["S", "8d", 0.2953, 0.25, 0.125]], "relaxed_in": "r²SCAN", "starting_structure": "a measured one from the Crystallography Open Database"}, "notes_on_the_results": {"notes": ["Band gap by G₀W₀: 3.65 eV, direct, at Γ. Other k-points, in another valley or along a flat band, lie so near an edge in energy that whether the gap is direct is too close to tell. Taken at face value, the valence band is about as high at a point near k = (0.57, 0, 0) as at Γ. In r²SCAN the valence-band top is at a point near k = (0.57, 0, 0), where G₀W₀'s band is too near its own top to tell which is higher. Here k is in the reciprocal axes of the conventional cell.", "The exciton is too wide for the equation's k-meshes, so its binding there isn't settled. The Wannier–Mott model stands in, with r²SCAN's masses and an electronic permittivity of 5.27 by perturbation theory. It gives a binding energy of 0.09 eV. The exciton's brightness isn't calculated.", "Optical gap: 3.56 eV, with a numerical error of about 0.26 eV. That error's share from the basis isn't measured for this crystal, but is taken as 40% of G₀W₀'s correction for it, and at least 0.25 eV.", "The compact d levels of Ag converge very slowly with the basis in GW, so where they form a band edge, the gap rests on the DFT code's correction for that basis, and may be off by a few tenths of an eV."], "on_the_method": {"caveats": ["The exciton is too wide for the equation's k-meshes, so its binding there isn't settled. The Wannier–Mott model stands in, with r²SCAN's masses and an electronic permittivity of 5.27 by perturbation theory. It gives a binding energy of 0.09 eV.", "The compact d levels of Ag converge very slowly with the basis in GW, so where they form a band edge, the gap rests on the DFT code's correction for that basis, and may be off by a few tenths of an eV."], "uncertainty_of_the_calculation": {"optical gap": "0.26 eV"}}}, "run_times": {"this_calculation": ["G₀W₀@r²SCAN quasiparticle energies with their ground state, 2 runs (8 atoms, 420 bands, 100 eV screening cutoff): 15 s (16 k-points) and 26 s (32 k-points) on 4 vCPUs (Intel Xeon).", "G₀W₀@r²SCAN quasiparticle energies without the basis correction, with their ground state (8 atoms, 32 k-points, 420 bands, 100 eV screening cutoff): 32 s on 4 vCPUs (Intel Xeon).", "G₀W₀@r²SCAN quasiparticle energies with the basis correction, with their ground state (8 atoms, 32 k-points, 257 bands, 101 eV screening cutoff): 1.9 min on 4 vCPUs (Intel Xeon).", "r²SCAN single point with band energies, 3 runs (8 atoms): from 7 s (75 k-points, bands at 5 k-points) to 14 s (245 k-points, bands at 53 k-points) on 4 vCPUs (Intel Xeon), summing to 29 s.", "r²SCAN DFPT permittivity and Born charges with their ground state (8 atoms, 147 k-points, 256-point k-mesh for the field's response in a reduced basis, 1,152-point k-mesh for the sum of the electric susceptibility): 89 s on 16 vCPUs (AMD EPYC).", "BSE@r²SCAN singlet and triplet excitons with their ground state and RPA screening, 4 runs (8 atoms, 3 valence and 2 conduction bands, 136 empty bands in the screening, 50 eV screening cutoff): from 8 s (32 k-points) to 8.2 min (8×8×8 k-mesh) on 16 vCPUs, summing to 9.8 min.", "Together these used 3.3 vCPU-hours."]}}